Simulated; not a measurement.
{"formula": "Ta4Co5As5", "space_group": "I-4", "property": "Seebeck coefficient against doping and temperature", "of": {"carriers": "electrons"}, "method": {"name": "Boltzmann equation at a constant relaxation time, on HSE06's bands with spin–orbit coupling, as our own script fitted them to its levels and r²SCAN's", "program": "The DFT code and BoltzTraP2 26.3.1", "known_error": "In our only tests with gaps over 1 eV in r²SCAN, on three oxides and TiCoSb, whose gaps reach 2.2 eV, it fell short of all 14 measured coefficients, typically by a third."}, "notes": ["BoltzTraP2 interpolated the bands from 282 k-points that symmetry leaves distinct, and misses further points near the edges by about 2 meV.", "Each mass is that of one parabolic band with as many electrons and the same conductivity or Seebeck coefficient.", "The values without an axis are for grains of all orientations side by side.", "While one sign of carrier conducts, the coefficient depends on how the relaxation time changes with energy, and not on its length. The second set of values has scattering in proportion to the density of states, which in doped crystals missed measurements by more, nearly always falling short, and sometimes had the wrong sign.", "Doping only moves the Fermi level in the static crystal's bands, which is crude at 10²¹ per cm³. Phonon drag and polarons are left out, and whether the crystal can be so doped or so heated isn't calculated.", "The remaining notes are on the crystal's structure and ground state.", "The gap in r²SCAN is typically 20 to 30% too narrow, by our tests."], "caution": "Some of these results are doubtful; see the notes after them.", "values": {"net_doping_per_cm3": [1e+18, 1e+19, 1e+20, 1e+21], "seebeck_coefficient_microvolt_per_K": {"300 K": [-682, -484, -287, -103], "600 K": [-755, -556, -358, -168], "900 K": [-797, -599, -401, -206]}, "seebeck_coefficient_with_scattering_by_density_of_states_microvolt_per_K": {"300 K": [-651, -453, -260, -90], "600 K": [-731, -533, -336, -147], "900 K": [-772, -574, -376, -182]}, "seebeck_coefficient_by_axis_microvolt_per_K": {"a": {"300 K": [-676, -478, -281, -99], "600 K": [-750, -552, -354, -164], "900 K": [-792, -594, -396, -202]}, "c": {"300 K": [-693, -495, -297, -108], "600 K": [-762, -564, -366, -172], "900 K": [-804, -606, -408, -213]}}, "conductivity_over_relaxation_time_1e18_per_ohm_m_s": {"300 K": [0.02, 0.2, 2.0, 18], "600 K": [0.018, 0.18, 1.8, 18], "900 K": [0.018, 0.18, 1.8, 17]}, "conductivity_over_relaxation_time_by_axis_1e18_per_ohm_m_s": {"a": {"300 K": [0.019, 0.19, 1.9, 17], "600 K": [0.017, 0.17, 1.7, 16], "900 K": [0.016, 0.16, 1.6, 15]}, "c": {"300 K": [0.021, 0.21, 2.1, 22], "600 K": [0.021, 0.21, 2.1, 21], "900 K": [0.021, 0.21, 2.1, 21]}}, "undoped_seebeck_coefficient_microvolt_per_K": {"900 K": -770}, "undoped_seebeck_coefficient_with_scattering_by_density_of_states_microvolt_per_K": {"900 K": -978}, "undoped_seebeck_coefficient_by_axis_microvolt_per_K": {"a": {"900 K": -830}, "c": {"900 K": -687}}, "undoped_conductivity_over_relaxation_time_1e18_per_ohm_m_s": {"900 K": 0.00036}, "undoped_conductivity_over_relaxation_time_by_axis_1e18_per_ohm_m_s": {"a": {"900 K": 0.00032}, "c": {"900 K": 0.00045}}, "undoped_carriers_of_each_sign_per_cm3": {"900 K": 1.7e+16}, "fermi_level_above_the_conduction_band_bottom_eV": {"300 K": [-0.14, -0.08, -0.02, 0.07], "600 K": [-0.34, -0.22, -0.09, 0.05], "900 K": [-0.55, -0.37, -0.19, 0.02]}, "conductivity_mass_in_electron_masses": {"300 K": [1.4, 1.4, 1.4, 1.5], "600 K": [1.5, 1.5, 1.5, 1.6], "900 K": [1.6, 1.6, 1.6, 1.6]}, "seebeck_mass_in_electron_masses": {"300 K": [4.3, 4.3, 4.2, 3.7], "600 K": [3.8, 3.8, 3.8, 3.6], "900 K": [3.5, 3.5, 3.5, 3.4]}, "highest_power_factor_over_relaxation_time_1e10_W_per_m_K2_s": {"300 K": 22, "600 K": 50, "900 K": 73}, "doping_at_that_power_factor_per_cm3": {"300 K": 4e+20, "600 K": 1e+21, "900 K": 1e+21}, "seebeck_coefficient_at_that_power_factor_microvolt_per_K": {"300 K": -168, "600 K": -168, "900 K": -206}, "gap_of_these_bands_eV": 1.81}, "structure": {"cell": {"a": 8.854, "c": 5.656}, "sites": [["Ta", "8g", 0.0979, 0.2003, 0.2517], ["Co", "2a", 0, 0, 0], ["Co", "8g", 0.1061, 0.7095, 0.4876], ["As", "2c", 0, 0.5, 0.25], ["As", "8g", 0.0946, 0.2124, 0.7512]], "relaxed_in": "r²SCAN", "starting_structure": "a calculated one from the Open Quantum Materials Database"}, "ground_state": {"method": "r²SCAN", "program": "dft", "energy_above_hull_meV_per_atom": 0, "magnetic_order": "none"}, "notes_on_the_results": {"notes": ["The bands are r²SCAN's, corrected by a fit to HSE06's own levels at 48 k-points. Near the edges the fit misses a point that is left out of it by about 9 meV, on average.", "The bands have a gap of 1.81 eV, against a gap of 1.34 eV in r²SCAN with spin–orbit coupling.", "Within 0.3 eV of their bottom, the conduction bands have minima at the zone-boundary point k = (0.5, 0.5, 0) (2 valleys), at the zone-boundary point k = (1, 0, 0) (one valley, 0.01 eV higher), at a point near k = (0.71, 0.26, 0) (4 valleys, 0.09 eV higher) and at a point near k = (0.8, 0.18, 0) (4 valleys, 0.16 eV higher). Here k is in the reciprocal axes of the conventional cell. Near the valence band's top the fit misses one of HSE06's own levels by 38 meV. Valleys with a barrier of under 15 meV between them count as one.", "The undoped values hang on the gap, and the coefficient above all on the assumption that electrons and holes have the same relaxation time. At 900 K they hold only for a perfect crystal, since a real one's defects can outnumber so few carriers. At 900 K the coefficient can be tens of μV/K off, since the sums count no state over 18 kT from the Fermi level. At 300 and 600 K the gap is too wide for the sums to give them.", "The highest power factor is sought among the dopings of 10¹⁷ to 10²¹ per cm³ that give the coefficient the carriers' own sign, and leave the Fermi level within 0.5 eV of the gap. At 600 and 900 K it is still rising at one of those limits."]}, "run_times": {"this_property": ["r²SCAN+SOC single point with band energies, 8 runs (14 atoms, 45 k-points): from 10 s (bands at 6 k-points) to 84 s (bands at 59 k-points) on 16 vCPUs, summing to 7.0 min.", "Gaussian-process model of a hybrid's correction to the bands, 4 runs: 2 to 4 s each on 4 vCPUs (Intel Xeon), summing to 12 s.", "HSE06+SOC single point with band energies, 7 runs (14 atoms, 3×3×3 k-mesh, bands at 6 k-points, light settings): 93 s to 4.1 min each on 32 vCPUs, summing to 17 min.", "BoltzTraP2, band interpolation and Boltzmann transport (14 atoms, 40 bands, 282 irreducible k-points): 9 s on 4 vCPUs (Intel Xeon).", "BoltzTraP2, band interpolation and search for valleys (14 atoms, 40 bands, 282 irreducible k-points): 4 s on 4 vCPUs (Intel Xeon).", "Together these used 11 vCPU-hours."]}}